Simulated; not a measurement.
{"material": "Pm-3m Ti₃AlN(111) on Fm-3m Au(111)", "family": "joints between two conductors", "design": {"substrate": "Au", "film": "Ti3AlN", "fit": 1}, "method": "One abrupt interface between two stoichiometric slabs in vacuum, at 0 K, with the film strained to the substrate. Indices are on the axes of each space group's standard setting. Each crystal was relaxed beforehand in r²SCAN+rVV10 in VASP. The learned potential PET-MAD ranked its faces and endings, and with D3 chose the arrangement, and but for magnetic metals and some other magnets set the film's thinning and inner displacements and each slab's far face, which DFT holds as they are. r²SCAN+rVV10 in our DFT code (PAW, 480 eV, dipole correction) relaxed up to 6 Å on each side of the interface, and the same atoms of each slab alone, for up to three pairs of endings. The values are those of the pair with the highest work of separation less the cost of its two cuts, which is the potential's less what the bare slabs gain in DFT.", "check_against_measurements": {"summary": "The works were compared with published values for 30 pairs. The 6 pairs of solid elements, whose values rest on estimated surface energies, were 0.27 J/m² off (root mean square), but the 24 of a metal on a carbide, nitride or boride, mostly measured as liquid drops and then raised by 28% (the median by which the solid metals' calculated surface energies exceed their liquids' measured surface tensions), were 1.3 J/m² too high on average, and their differences hardly beat predicting none (1.15 against 1.26 J/m²). The work functions of 41 faces, nearly all of elements, were 0.31 eV off, and 0.11 eV too low on average. Works between other compounds, and the distance, are unchecked. About a fifth of the library was added after this comparison: most of its magnets, ordered alloys and semimetals, every crystal of over 24 atoms, and those with Pr, Nd or a noble gas.", "properties": {"work of separation": {"bar": "missed, with an error in a change of 1.18 J/m², against a bar of 0.45 and 1.44 for predicting no change", "least_change_taken_as_resolved": "1.45 J/m²"}, "contact potential": {"bar": "missed, with an error in a change of 0.41 eV, against a bar of 0.30 and 0.82 for predicting no change", "least_change_taken_as_resolved": "0.45 eV"}}}, "warnings": ["Nothing tests how far the two crystals would react in time, or whether this interface could be grown. Other faces, endings or oxygen contents can give very different values."], "substrate": {"formula": "Au", "space_group": "Fm-3m", "lattice_lengths_A": [4.112, 4.112, 4.112], "face": "(111)", "cells_in_the_ending": 1, "outer_planes_before_relaxing": "Au, Au at 2.4 Å", "bare_work_function_eV": 5.16}, "film": {"formula": "Ti3AlN", "space_group": "Pm-3m", "lattice_lengths_A": [4.11, 4.11, 4.11], "face": "(111)", "cells_in_the_ending": 1, "outer_planes_before_relaxing": "Ti₃Al, N at 1.2 Å, Ti₃Al at 2.4 Å", "on_the_relaxed_bare_face": "each element's outermost atom lies at a depth of 0.0 Å for Al, 0.2 Å for Ti and 1.3 Å for N", "note": "The lattice lengths are the unstrained crystal's, and the bare levels the strained film's.", "bare_work_function_eV": 4.63}, "fit": "1 cell of Ti₃AlN(111) on 4 of Au(111), with [1-10] along [10-1], in 29.3 Å² and 45 atoms; the film is strained by +0.1% and +0.1% in the plane and +0.1% along its normal", "values": {"work_of_separation_J_per_m2": 4.12, "shortest_distance_across_A": 2.69, "contact_potential_eV": -0.53}, "standard_errors": {}, "definitions": {"work_of_separation_J_per_m2": "The energy to part the interface into two relaxed slabs, with the film still strained.", "shortest_distance_across_A": "The shortest distance between an atom of the substrate and one of the film.", "contact_potential_eV": "The film's work function less the substrate's, on the bare faces that join."}, "search": ["the learned potential PET-MAD, with D3's dispersion, relaxed 32 placings of 2 pairs of endings, and has a work of separation of 4.02 J/m² for this one", "Ti₃AlN ends, before relaxing and in one cell of its face, in Ti₃Al, N at 1.2 Å, Ti₃Al at 2.4 Å"], "other_endings": ["in the same DFT with Ti₃AlN ending in N, Ti₃Al at 1.2 Å, N at 2.4 Å, which ranks 1.53 J/m² behind: contact potential −0.17 eV and work of separation 2.60 J/m², with a bare work function of 4.98 eV for Ti₃AlN and N–Au nearest across (its joined cell's furthest atom, of N, moved 0.57 Å)"], "bonding": "shortest distance across 2.69 Å (Al–Au, the film's atom first); contacts within 1.17 times their covalent radii and 0.7 Å of both atoms' shortest: Al–Au 10.2 per nm² at 2.69–2.71 Å, Ti–Au 30.7 per nm² at 2.75–2.80 Å", "structure": {"cell_A": [[5.815, 0.0, 0.0], [-2.907, 5.036, 0.0], [0.0, 0.0, 35.84]], "symbols": "Au Au Au Au Au Au Au Au Au Au Au Au Au Au Au Au Au Au Au Au N Ti Ti Ti Al N Ti Ti Ti Al N Ti Ti Ti Al N Ti Ti Ti Al N Ti Ti Ti Al", "substrate_atoms": 20, "positions_from_the_learned_potential_A": [[0.0, 1.68, 6.86], [2.91, 5.03, 9.29], [1.45, 0.84, 11.66], [0.0, 1.68, 14.06], [0.0, 0.0, 16.47], [-1.45, 4.19, 6.86], [4.36, 2.51, 9.29], [0.0, 3.36, 11.66], [-1.45, 4.2, 14.06], [-1.45, 2.52, 16.47], [2.91, 1.68, 6.86], [0.0, 5.03, 9.29], [4.36, 0.84, 11.66], [2.91, 1.68, 14.06], [0.0, 5.03, 16.47], [1.46, 4.19, 6.86], [1.45, 2.51, 9.29], [2.91, 3.36, 11.66], [1.46, 4.2, 14.06], [1.46, 2.52, 16.46], [4.36, 0.83, 28.98], [0.01, 1.68, 28.1], [2.9, 1.68, 28.11], [1.46, 4.18, 28.11], [-1.45, 4.19, 28.0], [1.46, 2.51, 26.88], [2.91, 3.35, 25.67], [0.0, 3.35, 25.67], [1.46, 0.83, 25.67], [4.37, 0.84, 25.65], [-1.45, 4.19, 24.48], [0.0, 5.03, 23.3], [2.91, 5.03, 23.31], [4.36, 2.51, 23.3], [1.46, 2.51, 23.3], [4.36, 0.84, 22.12], [-0.0, 1.67, 20.93], [2.92, 1.67, 20.92], [1.46, 4.2, 20.93], [-1.45, 4.2, 20.94], [1.46, 2.52, 19.8], [2.94, 3.37, 18.66], [-0.02, 3.38, 18.66], [1.46, 0.81, 18.66], [4.37, 0.84, 18.58]], "relaxed_positions_A": [[0.0, 1.68, 6.86], [2.91, 5.03, 9.29], [1.45, 0.84, 11.66], [0.02, 1.67, 14.02], [0.03, -0.02, 16.45], [-1.45, 4.19, 6.86], [4.36, 2.51, 9.29], [0.0, 3.36, 11.66], [-1.43, 4.19, 14.03], [-1.43, 2.52, 16.45], [2.91, 1.68, 6.86], [0.0, 5.03, 9.29], [4.36, 0.84, 11.66], [2.93, 1.67, 14.03], [0.02, 5.02, 16.45], [1.46, 4.19, 6.86], [1.45, 2.51, 9.29], [2.91, 3.36, 11.66], [1.47, 4.19, 14.02], [1.48, 2.51, 16.43], [4.38, 0.83, 29.0], [0.03, 1.67, 28.13], [2.91, 1.67, 28.13], [1.47, 4.17, 28.13], [-1.44, 4.19, 28.02], [1.47, 2.51, 26.9], [2.92, 3.35, 25.7], [0.02, 3.35, 25.69], [1.47, 0.83, 25.69], [4.38, 0.83, 25.68], [-1.44, 4.19, 24.51], [0.01, 5.03, 23.31], [2.92, 5.03, 23.32], [4.37, 2.51, 23.31], [1.47, 2.51, 23.33], [4.38, 0.83, 22.13], [0.02, 1.67, 20.97], [2.92, 1.67, 20.97], [1.47, 4.18, 20.97], [-1.44, 4.19, 20.92], [1.47, 2.51, 19.76], [2.95, 3.37, 18.65], [-0.01, 3.36, 18.65], [1.47, 0.8, 18.65], [4.38, 0.83, 18.55]], "largest_force_eV_per_A": 0.027}, "run_times": ["structure search with the learned potential PET-MAD and D3 (45 atoms): 95 s on 16 vCPUs (Intel Xeon).", "r²SCAN+rVV10 relaxation of a slab in our DFT code, 5 runs (20 to 45 atoms): 51 to 152 s each on 16 vCPUs (AMD EPYC, Intel Xeon).", "r²SCAN+rVV10 single point of a slab in our DFT code, 5 runs (20 to 45 atoms): 22 to 76 s each on 16 vCPUs (AMD EPYC, Intel Xeon)."]}